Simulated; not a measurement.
{"formula": "CoV2O6·2H2O", "space_group": "Pnma", "property": "electric field gradients and quadrupole couplings", "method": {"name": "r²SCAN+U (U = 2.3 eV on Co and 1 eV on V)", "program": "dft", "known_error": "In our tests on 74 crystals, none a known magnet or with a U, 83 quadrupole couplings lay typically 10% from the measured ones, but small ones can be far off, and in four salts with nearly degenerate d orbitals Fe's Mössbauer splittings were mostly 1.6 to 3 times too large."}, "notes": ["The gradients are for atoms at rest. Vzz is the tensor's principal value of largest size. A coupling is the size of eQVzz/h, for the isotope's tabulated quadrupole moment Q (Stone, IAEA, INDC(NDS)-0833, 2021). A site's number counts its element's sites in the structure's order.", "The gradients are those of the magnetic state, whose order, uneven filling of the orbitals or slight distortion can give a site a gradient or an asymmetry that the structure's symmetry forbids. Where it makes a site's atoms differ, the largest is given. An NQR line leaves out the hyperfine field of that order, which would split it.", "Our tests had no ²H. Where water or a CH₃, NH₃ or NH₄ group turns, a measured coupling is an average, and can be far smaller.", "The remaining notes are on the crystal's structure and ground state.", "In our tests on oxides, the gap in r²SCAN with a U missed measured ones by 0.5 eV on average, and was about as often too wide as too narrow.", "r²SCAN+U can choose the wrong magnetic order, or give one to a crystal that really has none."], "caution": "Some of these results are doubtful; see the notes after them.", "values": {"sites": {"Co": {"Vzz_1e21_V_per_m2": 9.16, "asymmetry": 0.77, "isotope": "59Co", "quadrupole_coupling_size_MHz": 93.0, "highest_NQR_line_MHz": 18.7}, "V": {"Vzz_1e21_V_per_m2": -4.01, "asymmetry": 0.3, "Vzz_axis": "at 41° to its shortest bond (to O)", "isotope": "51V", "quadrupole_coupling_size_MHz": 5.04, "highest_NQR_line_MHz": 1.07}, "O1": {"Vzz_1e21_V_per_m2": -16.5, "asymmetry": 0.61, "isotope": "17O", "quadrupole_coupling_size_MHz": 10.2, "highest_NQR_line_MHz": 2.88}, "O2": {"Vzz_1e21_V_per_m2": -14.1, "asymmetry": 0.69, "isotope": "17O", "quadrupole_coupling_size_MHz": 8.7, "highest_NQR_line_MHz": 2.42}, "O3": {"Vzz_1e21_V_per_m2": -3.98, "asymmetry": 0.84, "isotope": "17O", "quadrupole_coupling_size_MHz": 2.47, "highest_NQR_line_MHz": 0.669}, "O4": {"Vzz_1e21_V_per_m2": -3.39, "asymmetry": 0.51, "isotope": "17O", "quadrupole_coupling_size_MHz": 2.1, "highest_NQR_line_MHz": 0.601}, "O5": {"Vzz_1e21_V_per_m2": -2.93, "asymmetry": 0.45, "isotope": "17O", "quadrupole_coupling_size_MHz": 1.81, "highest_NQR_line_MHz": 0.525}, "H1": {"Vzz_1e21_V_per_m2": 3.89, "asymmetry": 0.13, "isotope": "2H", "quadrupole_coupling_size_MHz": 0.269, "highest_NQR_line_MHz": 0.211}, "H2": {"Vzz_1e21_V_per_m2": 4.11, "asymmetry": 0.15, "isotope": "2H", "quadrupole_coupling_size_MHz": 0.284, "highest_NQR_line_MHz": 0.223}, "H3": {"Vzz_1e21_V_per_m2": 3.68, "asymmetry": 0.12, "isotope": "2H", "quadrupole_coupling_size_MHz": 0.254, "highest_NQR_line_MHz": 0.198}}}, "structure": {"cell": {"a": 5.59, "b": 10.695, "c": 11.789}, "sites": [["Co", "4c", 0.0174, 0.25, 0.0394], ["V", "8d", 0.1917, 0.5301, 0.1736], ["O", "4c", 0.1922, 0.25, 0.3739], ["O", "4c", 0.3456, 0.25, 0.9476], ["O", "8d", 0.0048, 0.0703, 0.7113], ["O", "8d", 0.1198, 0.6131, 0.0624], ["O", "8d", 0.1662, 0.1204, 0.1447], ["H", "4c", 0.0429, 0.25, 0.4157], ["H", "4c", 0.161, 0.25, 0.2933], ["H", "8d", 0.1138, 0.678, 0.4006]], "relaxed_in": "r²SCAN+U (U = 2.3 eV on Co and 1 eV on V)", "starting_structure": "a measured one from the Crystallography Open Database"}, "ground_state": {"method": "r²SCAN+U", "program": "dft", "energy_above_hull_meV_per_atom": 0, "magnetic_order": "antiferromagnetic", "kind_of_order_is_decided_in_this_method": false}, "notes_on_the_results": {"notes": ["By Löwdin's projections, V's d orbitals hold 3.24 electrons, and dxy + dx²−y² − (dxz + dyz)/2 − dz² is −0.20, with z along the axis of Vzz. These counts move charge from anions to cations, so they compare only between sites with like neighbours, and to about 0.03 electron. A positive imbalance makes Vzz more positive, but uneven p orbitals, which aren't counted, often outweigh it.", "Where the asymmetry is near 1, Vzz's sign and axis say little.", "The remaining notes are on the crystal's structure and ground state.", "The magnetic order is undecided, since the lowest states are too close to rank with confidence.", "The gap depends on the order: in r²SCAN+U and on the same k-points, another state, with a net moment of 1.5 μB per formula unit, has a gap that is 0.07 eV narrower.", "The electrons with a U may settle in several states, and this is the lowest that a search found in this cell."]}, "run_times": {"this_property": ["r²SCAN+U single point with electric field gradients (60 atoms, 60 k-points, spin-polarised): 3.0 min on 16 vCPUs (AMD EPYC).", "r²SCAN+U single point (60 atoms, 60 k-points, spin-polarised): 3.1 min on 16 vCPUs (AMD EPYC).", "Together these used 97 vCPU-minutes."]}}